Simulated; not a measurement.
{"material": "amorphous In₇₅Si₂₅ oxide", "nominal_atomic_percent": {"In": 28.57, "O": 61.9, "Si": 9.52}, "how_its_cells_were_made": "The learned potential PET-MAD-S 1.6 cooled 6 melts of about 98 atoms (starting temperature 3500 to 4200 K) at 78 to 93 K/ps, with its pressure corrected to DFT's, to 45% of their starting temperature, and then to 300 K in a few ps. VASP, in r²SCAN+rVV10 without spin, then relaxed each glass's atoms and volume at 0 K. Springs kept the hot anions from pairing. So fast a quench leaves more disorder than a real glass has, and the composition may really crystallise or unmix.", "cell": "Number 6 of 6. One cell's values scatter about the glass's.", "atoms_in_the_cell": {"In": 28, "O": 60, "Si": 9}, "structure": {"method": "A learned potential's quench, last relaxed in r²SCAN+rVV10 by our DFT code.", "cubic_cell_side_angstrom": 10.745, "positions_angstrom": {"In": [[6.98, 8.35, 0.08], [9.51, 2.02, 0.8], [6.55, 7.26, 4.35], [10.0, 1.57, 4.39], [2.67, 4.79, 7.96], [4.25, 4.71, 5.07], [2.12, 8.37, 3.0], [6.11, 2.72, 3.26], [7.14, 5.2, 0.45], [2.59, 1.55, 7.83], [10.29, 4.98, 10.08], [3.98, 5.22, 1.96], [4.98, 3.34, 9.56], [9.44, 7.26, 2.31], [5.36, 6.89, 8.12], [0.89, 7.63, 8.76], [2.02, 10.59, 0.15], [0.23, 5.77, 5.18], [3.26, 1.6, 3.04], [5.64, 10.24, 8.69], [4.62, 9.92, 5.47], [8.54, 7.56, 8.16], [10.32, 0.21, 8.35], [5.42, 2.23, 6.46], [8.08, 2.52, 8.84], [10.03, 8.58, 5.6], [7.88, 4.74, 6.26], [7.68, 10.07, 3.23]], "O": [[2.29, 4.39, 1.14], [0.97, 4.42, 6.59], [9.21, 5.2, 4.13], [9.83, 10.57, 3.14], [4.45, 5.2, 8.89], [0.41, 3.08, 10.64], [1.58, 0.13, 8.96], [6.64, 6.45, 6.34], [8.68, 9.26, 1.3], [6.45, 2.01, 10.28], [0.54, 2.02, 7.48], [9.08, 1.03, 9.8], [3.58, 3.31, 6.65], [3.34, 9.53, 1.3], [8.55, 3.79, 10.55], [6.29, 3.69, 5.14], [1.42, 1.84, 4.48], [7.59, 1.05, 1.79], [0.08, 0.27, 0.8], [4.79, 8.83, 7.4], [9.4, 6.53, 6.49], [1.32, 5.65, 9.19], [5.32, 4.32, 0.68], [4.88, 7.85, 10.37], [7.53, 4.06, 2.44], [5.11, 1.5, 1.82], [7.38, 6.94, 1.54], [3.79, 6.24, 6.61], [9.82, 7.0, 9.79], [7.08, 6.45, 9.36], [6.63, 3.47, 7.77], [8.41, 8.11, 3.9], [0.22, 10.54, 5.55], [9.52, 4.02, 8.08], [4.6, 1.35, 8.41], [7.39, 9.13, 8.94], [6.26, 0.29, 6.68], [0.39, 8.59, 1.68], [9.56, 3.18, 5.71], [8.69, 1.05, 7.24], [2.33, 5.87, 4.6], [4.82, 1.23, 4.57], [1.43, 7.42, 6.61], [4.05, 3.54, 3.32], [2.79, 3.04, 9.54], [2.41, 1.73, 1.08], [10.27, 8.94, 7.84], [5.91, 9.24, 3.97], [2.81, 0.18, 6.19], [2.27, 10.41, 3.64], [5.96, 10.29, 0.14], [5.11, 6.0, 3.64], [8.19, 9.36, 6.17], [3.11, 7.09, 1.59], [7.95, 0.88, 4.73], [2.31, 8.43, 10.03], [3.32, 8.29, 4.82], [9.85, 2.88, 2.72], [9.81, 5.32, 1.63], [0.31, 7.57, 4.04]], "Si": [[3.49, 8.14, 0.38], [6.27, 1.0, 0.79], [10.55, 3.37, 6.99], [1.99, 3.11, 0.27], [1.68, 0.31, 5.03], [2.72, 7.07, 5.69], [10.14, 9.88, 1.7], [7.82, 0.16, 6.22], [9.1, 4.34, 2.76]]}}, "density": {"method": "The volume that VASP's r²SCAN+rVV10 gave after the learned potential's quench.", "known_error": "It was 4% from the measured density (root mean square) in 45 oxide glasses and dense films.", "g_per_cm3": 5.93}, "thermal_conductivity": {"method": "Calculated by the harmonic theory of Allen and Feldman, in r²SCAN+rVV10 without spin, by our plane-wave PAW DFT code. That relaxed the cell's atoms again at its volume, to 0.003 eV/Å, and found its force constants by perturbation theory, at 500 eV and Γ. They were interpolated to 4×4×4 wavevectors, with the long-ranged forces of the Born charges. A mode's diffusivity sums its couplings to the others by the heat flux, and we gave that sum's delta function a Gaussian's standard deviation of 1.1 meV, which is four spacings of the lower half of the modes. The modes have Bose–Einstein statistics, and the structure is frozen at every temperature. Anharmonicity, the long free paths of sound waves, any electrons' heat and a film's interfaces are left out.", "known_error": "It usually reads low, and it failed its check on films. For about 55 bulk oxide glasses at room temperature, it gave a median 0.8 of the measured value, and 0.65 to 1.1 for eight in ten. About a quarter of those were measured as diffusivities, which we multiplied by our own heat capacities. For 19 oxide and nitride films the median was 0.8 too, but that range was 0.5 to 1.6, and it predicted the changes between one laboratory's films no better than assuming none. In–Zn and In–Ga–Zn oxides read 0.45 to 0.75, and no oxide of Hf or Zr could be checked. Other temperatures are nearly unchecked, and the cold values can be much lower still, as Si₃N₄'s was at 100 K.", "at_300_k_w_per_m_k": 0.68, "along_x_y_and_z_at_300_k_w_per_m_k": [0.714, 0.689, 0.637], "by_temperature_w_per_m_k": {"100 K": 0.395, "150 K": 0.513, "200 K": 0.591, "250 K": 0.643, "300 K": 0.68, "400 K": 0.726, "500 K": 0.751, "600 K": 0.766}}, "dielectric_response": {"method": "Perturbation theory in r²SCAN+rVV10 by our DFT code, on a shifted 2×2×2 mesh, with the ions' part from the harmonic modes at Γ. One soft mode can dominate that part in a cell.", "known_error": "These weren't themselves checked against measurements. In 356 oxide cells both constants were a median 2% above those of a method in VASP, whose static constant erred by about 25% against measured oxides. That one was 1.6 to 1.8 times too high for five of nine films with much La or Zr, and only 0.4 to 0.6 of the four highest measured constants, those of Nb₂O₅, SrTa₂O₆, LaLuO₃ and a bismuth borate.", "electronic_dielectric_constant": 3.88, "static_dielectric_constant": 14.3, "mean_born_charges_e": {"In": 3.29, "O": -2.01, "Si": 3.15}}, "run_times": ["r²SCAN+rVV10 relaxation, perturbation theory with a field and Allen–Feldman sums in our DFT code (97 atoms): 474 s on 16 vCPUs (AMD EPYC)."]}